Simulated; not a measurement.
{"step": "cyclo[CH(CH2CH3)CH2CH2CH2CH2]* → cyclo[C(CH2CH3)CH2CH2CH2CH2]* + H*", "face": "Ni₂Al₃(10-11)", "about": "Part of a network of reactions for the thermal atomic layer deposition of Ni2Al3 on itself. The slab was cut from the crystal at rev-vdW-DF2's lattice (a = 4.023, c = 4.895 Å), and is 8.5 Å thick, with its lowest 56% of atoms held and Al outermost. In rev-vdW-DF2 it had the lowest surface energy of 27 endings of 9 low-index faces that aren't polar, each in its smallest cell, at chemical potentials midway between those of the film's equilibria with its two neighbouring solids. In rev-vdW-DF2's tests of this slab with Cl, CO and an adatom, a finer k-mesh than the energies' moved an energy of adsorption by up to 0.01 eV (0.9%), a wider cell (where the site was the same) by 0.01 eV (0.9%), and more held layers by 0.04 eV (2.9%), where the percentages are of those energies' mean size.", "method": "Plane-wave PAW DFT in our DFT code. rev-vdW-DF2 made the structures and vibrations, from starts that learned potentials proposed, and r²SCAN+rVV10, optB88-vdW and RPBE are single points on those structures. optB88-vdW is close kin to rev-vdW-DF2, so their agreement shows little, and RPBE has no dispersion, so it binds large fragments too weakly. A star marks what is adsorbed. Each fragment is alone in its cell on a clean face, where a film that grows is crowded and rough. Energies are electronic, with no zero-point energy unless they say so. The slab is Al60Ni30, with its lowest 50 atoms held, in a cell of 1.21 nm² by 27.5 Å, with a dipole correction. Its k-mesh is 2×2 shifted for structures and 3×3 for energies, which are extrapolated from a Gaussian smearing of 0.2 eV. Each energy had a search for lower electronic states. rev-vdW-DF2's also tested for a magnet, and the other methods have spin only where it found one. Wavenumbers are with the slab held still, so by the reduced mass the stretch of a bond to one of its atoms is too low, by up to about half where that atom is much the lighter. Reactants and products are each at their lowest found, and apart, from runs that aren't among those timed here. Free molecules and solids were relaxed in rev-vdW-DF2 too, in cells and meshes of their own, and each method has one cutoff for them and the slab. Atoms count as bonded within 1.22 times the sum of their covalent radii plus 0.1 Å, and hollows of different stacking aren't told apart.", "search": "The learned potential PET-MAD began 18 scans and 40 guesses with the bonds half made, and refined the lowest, which it also tried at 24 other places. Another learned potential climbed from 32 copies of the lowest tops. DFT tried 5 of the lowest paths, and a lower one may exist. Moves between sites and conformers are taken to be faster than the step. One calculator jumped between all these structures, which is the likely cause of any warning on its trajectory's energy.", "known_errors": ["Against 15 barriers of small molecules on Ru, Rh, Ir and NiAl, derived from measurements (three are those of functionals that match molecular beams, one of them RPBE), the mean absolute error was 0.41 eV (46% of the mean size) in rev-vdW-DF2, 0.50 (55%) in r²SCAN+rVV10, 0.35 (39%) in optB88-vdW and 0.16 (18%) in RPBE. On average rev-vdW-DF2 put the 7 from the gas 0.56 eV (77%) too low, the 5 splittings on the surface 0.29 eV (31%) too low and the 3 recombinations 0.28 eV (22%) too high. In rev-vdW-DF2, 29 differences between them of over 0.2 eV (0.87 on average) were 58% off, and 86% had the right sign. So rev-vdW-DF2 missed our pass mark (0.2 eV and 25%, with differences under 50% off and 85% right in sign). RPBE met it. Trends between faces are barely tested. No measured case had a halogen, a precursor or a large ligand, or was on Mo or a silicide.", "A random 162 steps were searched again on PET-MAD alone, about three times as hard and from another seed. In rev-vdW-DF2 its top was over 0.1 eV lower (about 14% of a typical barrier) in 24, and that much higher in 11. Only 10 of the lower ones were converged saddles that lead to the products, and those were at most 0.5 eV lower.", "As a test of the program alone, VASP made r²SCAN+rVV10 single points on the same structures for 1099 steps of smaller fragments without spin. Its barriers differed from our DFT code's by a mean 0.004 eV (0.6% of their mean size), and by at most 0.03."], "outcome": "The top is a saddle that was converged on DFT's forces, with a negative curvature along its mode. DFT relaxations from its two sides gave the structures before and after it. Those could stop at 0.05 eV/Å, so either may be a shelf and no true minimum.", "top_above_the_reactants_eV": {"rev-vdW-DF2": 1.54, "r²SCAN+rVV10": 1.62, "optB88-vdW": 1.61, "RPBE": 1.89, "range": "0.35 eV, 21% of their mean size (0.08 eV without RPBE)"}, "top_above_the_free_molecule_eV": {"rev-vdW-DF2": 0.96, "r²SCAN+rVV10": 1.05, "optB88-vdW": 0.92, "RPBE": 2.13, "range": "1.21 eV, 96% of their mean size (0.13 eV without RPBE)", "signs": "agree"}, "reaction_energy_eV": {"rev-vdW-DF2": -0.24, "r²SCAN+rVV10": -0.27, "optB88-vdW": -0.27, "RPBE": 0.03, "range": "0.30 eV, 148% of their mean size (0.03 eV without RPBE)", "signs": "too near zero to tell"}, "rates": {"about": "By transition-state theory, at kT/h over the highest in free energy of the top and the two sides, with no tunnelling, diffusion or count of equivalent paths. Where two fragments meet, a constant is per site, and is to be multiplied by both coverages. The adsorbate's atoms vibrate harmonically on a rigid slab, with imaginary modes and those under 50 cm⁻¹ raised to that, which understates the entropy of what is loosely bound.", "°C": [200, 300, 400], "forward": {"rev-vdW-DF2_zero_point_change_to_the_top_eV": -0.21, "rev-vdW-DF2_prefactor_over_the_top_at_300_°C_per_s": "1.1e+12", "log10_rate_constant_per_s": {"rev-vdW-DF2": [-2.2, 0.3, 2.1], "r²SCAN+rVV10": [-3.0, -0.3, 1.6], "optB88-vdW": [-2.9, -0.2, 1.7], "RPBE": [-5.9, -2.7, -0.5], "range": [3.7, 3.0, 2.6], "range_without_RPBE": [0.8, 0.6, 0.5]}}, "backward": {"rev-vdW-DF2_zero_point_change_to_the_top_eV": -0.06, "rev-vdW-DF2_prefactor_over_the_top_at_300_°C_per_s": "1.4e+13", "log10_rate_constant_per_s": {"rev-vdW-DF2": [-5.3, -2.0, 0.3], "r²SCAN+rVV10": [-6.4, -3.0, -0.5], "optB88-vdW": [-6.2, -2.8, -0.4], "RPBE": [-6.1, -2.7, -0.3], "range": [1.1, 1.0, 0.8], "range_without_RPBE": [1.1, 1.0, 0.8]}}, "from_the_gas": {"about": "Of an ideal gas that is trapped at every collision, and then either leaves or takes this step, on 15 sites a nm².", "collisions_per_site_and_s_at_10_Pa": [8100.0, 7400.0, 6800.0], "log10_chance_per_collision": {"rev-vdW-DF2": [-12.9, -11.3, -10.2], "r²SCAN+rVV10": [-13.8, -12.1, -10.8], "optB88-vdW": [-12.4, -10.9, -9.8], "RPBE": [-25.3, -21.6, -18.9], "range": [12.9, 10.7, 9.1], "range_without_RPBE": [1.4, 1.2, 1.0]}}}, "in_rev-vdW-DF2": {"apart": {"cyclo[CH(CH2CH3)CH2CH2CH2CH2]*": "no bond to the slab", "cyclo[C(CH2CH3)CH2CH2CH2CH2]*": "C to 1 Al", "H*": "H to 1 Al"}, "along_the_path": {"before": {"eV_against_the_top_on_the_structures_mesh": -1.53, "parting_C8–H9_Å": 1.12, "bonded": "no bond to the slab"}, "top": {"eV_against_the_top_on_the_structures_mesh": 0.0, "parting_C8–H9_Å": 1.69, "bonded": "H to 1 Al"}, "after": {"eV_against_the_top_on_the_structures_mesh": -1.01, "parting_C8–H9_Å": 2.56, "bonded": "C to 1 Al; H to 2 Al"}}, "at_the_top": {"bonds_to_the_slab_Å": {"H9–Al(s)": [1.73]}, "own_bonds_Å": {"C1–C5": 1.53, "C5–C8": 1.53, "C8–C10": 1.53, "C10–C13": 1.53, "C13–C16": 1.53, "C8–C19": 1.54, "C16–C19": 1.54}, "bader_charge_e": -0.97, "bader_charges_e": {"C1": 0.02, "C5": 0.05, "C8": -0.21, "C10": 0.03, "C13": 0.04, "C16": 0.03, "C19": 0.01}, "work_function_eV": {"clean": 3.87, "with_it": 3.4}, "largest_move_of_a_slab_atom_Å": 0.2, "wavenumbers_cm-1": "1157i 45 50 63 81 112 132 135 181 221 236 252 364 406 541 586 705 725 745 771 818 876 897 925 937 992 1019 1024 1041 1071 1114 1130 1151 1168 1219 1230 1247 1254 1282 1296 1312 1355 1394 1398 1405 1417 1434 1436 1444 1467 2734 2772 2834 2865 2873 2892 2908 2912 2926 2967 2986 2988 3005", "structure_Å": "C1 0.00 0.00 3.49; H2 0.63 0.00 2.58; H3 0.55 -0.55 4.27; H4 -0.10 1.04 3.82; C5 -1.37 -0.62 3.23; H6 -1.95 -0.61 4.18; H7 -1.95 0.03 2.55; C8 -1.39 -2.05 2.70; H9 -0.37 -1.69 1.41; C10 -0.38 -3.00 3.35; H11 -0.30 -2.77 4.43; H12 0.64 -2.91 2.93; C13 -0.98 -4.40 3.18; H14 -0.56 -5.14 3.88; H15 -0.74 -4.78 2.16; C16 -2.49 -4.19 3.34; H17 -3.07 -4.92 2.76; H18 -2.78 -4.32 4.40; C19 -2.76 -2.74 2.90; H20 -3.42 -2.70 2.00; H21 -3.33 -2.18 3.67; Al(s) -1.48 -2.12 0.15"}}, "notes": ["In RPBE the reactant lies above the free molecule at this structure, so that method's rates here mean little.", "No barrier was sought between the gas and its adsorbed state."], "run_times": ["a search for a fragment's poses with the learned potential PET-MAD (111 atoms): 1,534 s on 16 vCPUs (Intel Xeon).", "a search for a step's saddles with the learned potential PET-MAD (111 atoms): 1,254 s on 16 vCPUs (Intel Xeon).", "rev-vdW-DF2 search for a saddle and its ends in our DFT code, with the learned potential PET-MAD choosing the steps, 2 runs (111 atoms): 920 to 1,572 s each on 16 vCPUs (AMD EPYC).", "rev-vdW-DF2 relaxation of a slab in our DFT code (90 atoms): 31 s on 16 vCPUs (AMD EPYC).", "rev-vdW-DF2 single point on a slab in our DFT code, with a search for lower electronic states, 3 runs (90 to 111 atoms): 22 to 587 s each on 16 vCPUs (AMD EPYC, Intel Xeon).", "r²SCAN+rVV10 single point on a slab in our DFT code, with a search for lower electronic states, 2 runs (90 to 111 atoms): 197 to 209 s each on 16 vCPUs (AMD EPYC, Intel Xeon).", "optB88-vdW single point on a slab in our DFT code, with a search for lower electronic states, 2 runs (90 to 111 atoms): 56 to 123 s each on 16 vCPUs (AMD EPYC, Intel Xeon).", "RPBE single point on a slab in our DFT code, with a search for lower electronic states, 2 runs (90 to 111 atoms): 99 to 205 s each on 16 vCPUs (Intel Xeon).", "searches for saddles and their ends with a learned potential, and not DFT (111 atoms): 24 s on one shared H100.", "rev-vdW-DF2 force constants of an adsorbate by finite differences in our DFT code, 4 runs (111 atoms): 409 to 876 s each on 16 vCPUs (AMD EPYC, Intel Xeon)."]}